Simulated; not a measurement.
{"formula": "C4H12N2O6V2", "space_group": "P2_1/c", "property": "band gap", "method": {"name": "HSE06, without phonons or spin–orbit coupling, but for the values that name the coupling", "program": "dft"}, "notes": ["Coordinates of k are in the reciprocal axes of the conventional cell."], "values": {"band_gap_eV": 4.92, "gap_type": "indirect", "valence_top_at": "Γ", "conduction_bottom_at": "zone-boundary point k = (0.5, 0, 0)", "least_direct_gap_eV": 4.96, "least_direct_gap_at": "Γ", "band_gap_with_spin_orbit_eV": 4.92}, "structure": {"cell": {"a": 6.004, "b": 14.129, "c": 5.482, "beta": 101.82}, "sites": [["N", "4e", 0.1425, 0.0777, 0.4595], ["H", "4e", 0.0314, 0.6543, 0.808], ["H", "4e", 0.0431, 0.1111, 0.3013], ["H", "4e", 0.125, 0.0554, 0.8323], ["H", "4e", 0.2882, 0.1178, 0.5124], ["H", "4e", 0.2913, 0.5197, 0.7527], ["H", "4e", 0.3143, 0.5486, 0.0735], ["V", "4e", 0.4186, 0.6913, 0.4831], ["C", "4e", -0.0118, 0.5808, 0.8367], ["C", "4e", 0.2012, 0.5217, 0.9058], ["O", "4e", 0.1424, 0.6739, 0.3939], ["O", "4e", 0.4484, 0.1001, 0.0958], ["O", "4e", 0.5033, 0.2062, 0.681]], "relaxed_in": "r²SCAN+U+rVV10 (U = 1 eV on V)", "starting_structure": "a measured one from the Crystallography Open Database"}, "ground_state": {"method": "r²SCAN+U+rVV10", "program": "dft", "energy_above_hull_meV_per_atom": 138, "band_gap_eV": 3.71, "magnetic_order": "none"}, "notes_on_the_results": {"notes": ["Spin–orbit coupling doesn't change the gap in r²SCAN on this structure, and so is taken not to change HSE06's."], "on_the_method": {"known_error": "In our tests on 35 oxides of early transition metals to which it gave over 4 eV, HSE06's gap was always wider than the measured one, mostly an edge of absorption, by 1.0 eV on average."}}, "run_times": {"this_property": ["HSE06 single point with band energies (52 atoms, 12 k-points, bands at 6 k-points): 23 s on 16 vCPUs (AMD EPYC).", "r²SCAN single point (52 atoms, 20 k-points): 13 s on 4 vCPUs (AMD EPYC).", "r²SCAN single point (52 atoms, 96 k-points): 16 s on 16 vCPUs (AMD EPYC).", "r²SCAN single point with band energies, 2 runs (52 atoms, 20 k-points): 7 s (bands at 26 k-points) and 15 s (bands at 61 k-points) on 16 vCPUs (AMD EPYC).", "r²SCAN+SOC single point with band energies (52 atoms, 20 k-points, with a search for the band edges over many further k-points): 17 s on 16 vCPUs (AMD EPYC).", "Together these used 22 vCPU-minutes.", "Of these, the runs added for a hybrid functional (methods run: HSE06) used 6.1 vCPU-minutes.", "Of these, the runs added for a study of the band edges with spin–orbit coupling (methods run: r²SCAN, r²SCAN+SOC) used 16 vCPU-minutes.", "A calculation may also rest on runs that weren't added for it."]}}